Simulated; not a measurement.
{"formula": "Sc4RhInGa2", "space_group": "R-3m", "property": "orbital make-up of the electronic states", "method": {"name": "r²SCAN, with Löwdin's projections of the states", "program": "our DFT code", "known_error": "In our tests on 61 crystals, our DFT code and VASP agreed within 0.05 eV on a centre and 1 point on a share nine times in ten, but another choice of orbitals often changes a share by 10 to 60% of itself, and typically moves a centre by 0.1 eV, or by 0.3 for an early metal's d and 0.7 for a metal's p."}, "notes": ["Our DFT code projects the states on free atoms' orbitals, made orthogonal by Löwdin's method, and our own script averages over energy, so counts and shares are approximate.", "A shell's centre is the mean energy of the middle 80% of its filled states, over all its element's atoms, and its marks are the means around their 10% and 90% points. Its count includes its share of the bonds, so a formally empty shell has one too.", "Energies are from the Fermi level, and states are counted down to −12 eV, or −17 for Sc 3d, In 5s, In 5p, Ga 4s and Ga 4p. A shell may have gaps between its marks, so its centre is a mean and needn't be a level. Weight in a distant band can pull a mark far out, and the centre too.", "Densities of states are of both spins, and are converged to about 5%, except beside narrow peaks and in dips. Those at the Fermi level are averaged over about 0.1 eV, so beside a steep edge they take in its tail.", "The rest of the states lies in shells that aren't named, such as most elements' outer s, or in no orbital, as between the atoms. Most metals' empty p shells aren't projected on, so their neighbours' counts and shares take in part of that weight.", "The d shell of Sc is wide enough to take in part of the neighbours' states, so its weight in the filled states and at the Fermi level can be too high.", "These states are calculated without spin–orbit coupling, which would split In 5p."], "values": {"filled_shells": {"Sc 3d": {"electrons_per_atom": 1.9, "centre_eV": -2.13, "lower_mark_eV": -5.2, "upper_mark_eV": -0.4}, "Rh 4d": {"electrons_per_atom": 8.4, "centre_eV": -2.8, "lower_mark_eV": -3.5, "upper_mark_eV": -1.6}, "In 5s": {"electrons_per_atom": 1.2, "centre_eV": -6.29, "lower_mark_eV": -8.5, "upper_mark_eV": -3.1}, "In 5p": {"electrons_per_atom": 2.4, "centre_eV": -2.95, "lower_mark_eV": -7.1, "upper_mark_eV": -0.9}, "Ga 4s": {"electrons_per_atom": 1.2, "centre_eV": -6.8, "lower_mark_eV": -8.3, "upper_mark_eV": -3.1}, "Ga 4p": {"electrons_per_atom": 2.5, "centre_eV": -2.68, "lower_mark_eV": -5.3, "upper_mark_eV": -0.9}}, "states_at_the_fermi_level_per_eV_per_atom": 0.45, "mean_states_per_eV_per_atom_in_ranges_from_the_fermi_level": {"−1.5 to 0 eV": 0.47, "−0.3 to 0 eV": 0.43, "0 to 0.3 eV": 0.5, "0 to 1.5 eV": 1.12}, "shares_at_the_fermi_level_percent": {"Sc 3d": 54, "Rh 4d": 17, "Ga 4p": 14, "In 5p": 5, "Ga 4s": 3, "In 5s": 1, "the rest": 6}, "states_at_the_fermi_level_per_eV_per_atom_of_its_element": {"Sc 3d": 0.48, "Rh 4d": 0.62, "In 5s": 0.027, "In 5p": 0.19, "Ga 4s": 0.045, "Ga 4p": 0.25}}, "structure": {"cell": {"a": 4.773, "c": 23.236}, "sites": [["Sc", "6c", 0, 0, 0.1169], ["Sc", "6c", 0, 0, 0.3699], ["Rh", "3a", 0, 0, 0], ["In", "3b", 0, 0, 0.5], ["Ga", "6c", 0, 0, 0.2487]], "relaxed_in": "r²SCAN", "starting_structure": "a calculated one from the Alexandria database"}, "ground_state": {"method": "r²SCAN", "program": "our DFT code", "energy_above_hull_meV_per_atom": 74, "magnetic_order": "none"}, "notes_on_the_results": {"notes": ["Within 1.5 eV of the Fermi level the density of states, per eV and atom and averaged over about 0.1 eV, is highest (1.72) at +0.90 eV. Within 1.5 eV of the Fermi level it is lowest (0.40) at −0.50 eV."]}, "run_times": {"this_property": ["Our DFT code, r²SCAN single point with density of states (8 atoms, 9×9×9 k-mesh, 16×16×16 k-mesh for the density of states): 27 s on 16 vCPUs (AMD EPYC)."]}}